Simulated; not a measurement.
{"subject": "A step of wet etching: the Ge–Ge bond of Ge(OGeH₃)₃–GeH₃, attacked in water by H₂O₂, as an oxidant, with 3 further water molecules", "context": "The cluster is a free molecule that stands for one site of germanium under its native oxide, with no lattice to hold it. The etchant is met in peroxide baths. Clusters and etchants are crossed systematically, so this needn't be a workable etch, and one step's rate isn't a film's etch rate.", "cluster_smiles": "[GeH3][O][Ge:1]([O][GeH3])([O][GeH3])[GeH3:2]", "etchant_smiles": "[OH:3][OH:4]", "numbered_atoms": "1 is the centre, 2 leaves it, and 3 or an atom like it attacks, and parts from 4. Protons on N, O, S and halogens are free to move, so the names are of the starting forms.", "total_charge": 0, "method": {"search": "A learned potential (OrbMol-v2), with a correction for the solvent that we fitted to DFT, searched at random for the complexes, intermediates and saddles, with protons passing directly or by way of the other molecules. It kept only paths on which the named etchant breaks the named bond, though a water may bind the centre too, and which leave the cluster's other bonds whole. So an attack by another of the molecules, on another bond or on a capping group may be faster. Most of that search ran on a quicker network that we taught to copy the potential, which then refined the lowest. All structures are closed shells, so no path by way of radicals, or of the solid's own electrons and holes, was searched.", "structures_and_vibrations": "B3LYP-D4 in PySCF, in a C-PCM continuum of water with SMD's radii (but at least 2 Å for metals), then converged the lowest candidates, followed each saddle downhill to both its ends by relaxations in short steps, and gave the vibrations, by differences of its forces. Its basis is def2-SVP on H to F, and def2-TZVP on heavier atoms without the main groups' f functions, with diffuse functions on N, chalcogens and halogens. Every structure, vibration and energy here is from DFT or beyond. ", "energies": "Final energies are single points by PySCF, in the def2-TZVPD basis with density fitting, in SMD's continuum of water at 25 °C, with SMD18's radii for Br and I and at least 2 Å for each metal. Elements past Kr have def2's scalar-relativistic core potentials, and there is no other relativity, no spin–orbit coupling and no counterpoise correction. The second continuum is C-PCM, with 1.2 times the van der Waals radii (1.32 Å for H, and at least 2.4 Å for metals) and no surface tensions. The values in a vacuum are on the same structures. There most ions with two or more negative charges don't bind their last electrons, which only the basis holds in.", "charges_and_bond_orders": "Charges, Wiberg's bond orders (both in intrinsic atomic orbitals) and frontier levels are ωB97M-V's in SMD. Atoms are numbered by their lines in that point's own structure, and angles are in degrees.", "free_energies": "A free energy adds to each method's energy the zero-point and thermal terms of a rigid rotor and harmonic oscillator, with Grimme's free-rotor entropy for soft modes, at 1 mol/L. Each state is the lowest arrangement that was found for it, with no symmetry number or entropy of conformers, so values are for one bond. Changes of conformer and of hydrogen bonds, the moves of protons away from an intermediate's centre or within the reactants' and products' complexes, and a metal's uptake of water are all taken to be fast.", "barriers_and_rates": "The barrier is the largest rise in free energy along the path, from the separate reactants, their complex, or any intermediate that is reached before that rise's top. B3LYP-D4, with estimated thermal terms, judges which minima off the path are so reached. But where such a minimum seemed deep enough to raise the barrier, and its way in lay within about 30 kJ/mol of that top, ωB97M-V at 25 °C settles it for all methods. Every method's barrier is along the path that is lowest by ωB97M-V, which needn't be its own lowest. Rates are Eyring's, with no tunnelling or recrossing. The continuum is that of pure water at 25 °C at every temperature, which is a rough stand-in for a hot or concentrated bath, and its own entropy is counted in the energy. Bringing molecules together costs a gas's entropy here, so a barrier from the separate reactants probably grows too fast with temperature, by roughly 15 kJ/mol in 100 K, and these rates give no reliable activation energy."}, "known_errors": "These calculations missed their check against measurements, in every method. On 31 measured rates of molecules in water, ωB97M-V's barriers are 13 kJ/mol (17%) off on average, which is over a hundredfold in rate. It orders 49 of 53 clearly different pairs of molecules' rates rightly, but its differences are about as far off as the measured ones are large. Against 19 etch rates of Si, Ge and their compounds, each taken as one site's barrier, it's 27 kJ/mol (30%) off, and orders only 16 of 21 clear pairs rightly, so it doesn't predict selectivities. Its 22 activation energies are 30 kJ/mol (51%) too low on average. No molecule tested an oxidation, fluoride's attack on Si, or any bond of Si or Ge but Si–O, and nothing tested HfO₂, ZrO₂, a low-k film or any III–V compound but AlN. For bonds of Ge, ωB97M-V rightly makes SiGe slower than Si in TMAH, but with a barrier 40 kJ/mol (46%) too high. That of Ge in H₂O₂ is 57 (83%) too high, which wrongly makes it slower than Si there, though it really etches far faster. In our oxidations by peroxides, ωB97M-V is on average 14 kJ/mol (about 12% of the barrier) above CCSD(T) at 100 highest saddles whose O–O is over 1.7 Å, by up to 49, but on average level with it at 292 shorter ones. So a barrier with a long O–O is probably too high, and its choice between two mechanisms with unlike O–O lengths is unreliable. The products' complex is the lowest oxidised form that was found, which may lie further steps beyond the last saddle. In our own tests, three new searches in place of the one, with an earlier and less thorough way of following them up, moved 102 barriers by 4 kJ/mol (6%) on average, 13 of them by over 10, and by at most 26. Converging and vibrating the structures again in a triple-zeta basis on every atom moved 21 smaller cases' barriers by 1.2 kJ/mol (1.4%) on average, and by at most 4. The forces leave out the grid's response. Adding it, on a finer grid, moved 34 structures' free energies by 0.3 kJ/mol on average (0.4% of a typical barrier), and by at most 3.", "separate_reactants": {"about": "The zero of every level is the cluster alone at 1 mol/L, and the etchant together with its waters at 1 mol/L, each in the continuum.", "cluster": {"centre": "Ge3", "centre's_charge": 1.32, "centre's_neighbours": [{"atoms": "Ge3–Ge4", "group": "GeH₃, which leaves", "length_ang": 2.429, "bond_order": 0.91, "charge": 0.29}, {"atoms": "Ge3–O2", "group": "O(Ge)", "length_ang": 1.794, "bond_order": 0.75, "charge": -0.95, "hydrogen_bonds_accepted": 0, "angle_from_the_leaving_atom": 113}, {"atoms": "Ge3–O5", "group": "O(Ge)", "length_ang": 1.794, "bond_order": 0.75, "charge": -0.95, "hydrogen_bonds_accepted": 0, "angle_from_the_leaving_atom": 113}, {"atoms": "Ge3–O7", "group": "O(Ge)", "length_ang": 1.794, "bond_order": 0.75, "charge": -0.95, "hydrogen_bonds_accepted": 0, "angle_from_the_leaving_atom": 113}], "highest_filled_eV": -9.832, "lowest_empty_eV": 0.887}, "etchant_with_its_waters": {"molecules": "H₂O₂ + 3 H₂O", "highest_filled_eV": -10.452}}, "mechanism": "oxidation in several steps", "lowest_path_found": [{"point": "the reactants' complex", "molecules": "Ge₅H₁₂O₃ + H₂O₂ + 3 H₂O", "free_energy_at_25_C_kJ_per_mol": {"ωB97M-V": 16.8, "PBE0-D3(BJ)": 13.0, "r²SCAN-D4": 11.4, "LC-ωPBE-D3(BJ)": 16.7, "ωB97M-V in C-PCM": 30.3}, "energy_without_thermal_terms_by_ωB97M-V_kJ_per_mol": -46.5, "centre": "Ge3", "centre's_charge": 1.31, "centre's_neighbours": [{"atoms": "Ge3–Ge8", "group": "GeH₃, which leaves", "length_ang": 2.435, "bond_order": 0.9, "charge": 0.28}, {"atoms": "Ge3–O2", "group": "O(Ge)", "length_ang": 1.796, "bond_order": 0.74, "charge": -0.9, "hydrogen_bonds_accepted": 1, "angle_from_the_leaving_atom": 117}, {"atoms": "Ge3–O4", "group": "O(Ge)", "length_ang": 1.797, "bond_order": 0.75, "charge": -0.9, "hydrogen_bonds_accepted": 1, "angle_from_the_leaving_atom": 114}, {"atoms": "Ge3–O6", "group": "O(Ge)", "length_ang": 1.803, "bond_order": 0.73, "charge": -0.89, "hydrogen_bonds_accepted": 2, "angle_from_the_leaving_atom": 114}]}, {"point": "saddle 1", "what": "Between the two ends of its descents, Ge3–O10 forms, H31 moves from O13 to O12 and H32 moves from O10 to O13.", "unstable_mode_per_cm": "708i", "that_mode_mostly_changes": ["O12–H31", "O13–H31"], "free_energy_at_25_C_kJ_per_mol": {"ωB97M-V": 81.5, "PBE0-D3(BJ)": 74.9, "r²SCAN-D4": 56.2, "LC-ωPBE-D3(BJ)": 81.9, "ωB97M-V in C-PCM": 78.8}, "energy_without_thermal_terms_by_ωB97M-V_kJ_per_mol": 23.2, "note": "By ωB97M-V, with the thermal terms, it lies under a neighbouring minimum, and so is no barrier from that side.", "centre": "Ge3", "centre's_charge": 1.3, "centre's_neighbours": [{"atoms": "Ge3–Ge8", "group": "GeH₃, which leaves", "length_ang": 2.441, "bond_order": 0.89, "charge": 0.23}, {"atoms": "Ge3–O2", "group": "O(Ge)", "length_ang": 1.825, "bond_order": 0.68, "charge": -0.9, "hydrogen_bonds_accepted": 1, "angle_from_the_leaving_atom": 124}, {"atoms": "Ge3–O4", "group": "O(Ge)", "length_ang": 1.88, "bond_order": 0.59, "charge": -0.97, "hydrogen_bonds_accepted": 0, "angle_from_the_leaving_atom": 96}, {"atoms": "Ge3–O6", "group": "O(Ge)", "length_ang": 1.827, "bond_order": 0.7, "charge": -0.9, "hydrogen_bonds_accepted": 1, "angle_from_the_leaving_atom": 122}, {"atoms": "Ge3–O10", "group": "O(O)", "length_ang": 2.108, "bond_order": 0.35, "charge": -0.49, "hydrogen_bonds_accepted": 1, "angle_from_the_leaving_atom": 90}], "other_changing_bonds": [{"atoms": "O10–H32", "length_ang": 1.425, "bond_order": 0.25}, {"atoms": "O12–H31", "length_ang": 1.226, "bond_order": 0.41}, {"atoms": "O13–H31", "length_ang": 1.193, "bond_order": 0.44}, {"atoms": "O13–H32", "length_ang": 1.065, "bond_order": 0.59}]}, {"point": "intermediate 1", "what": "an adduct", "molecules": "Ge₅H₁₃O₅⁻ + H₃O⁺ + 2 H₂O", "free_energy_at_25_C_kJ_per_mol": {"ωB97M-V": 86.0, "PBE0-D3(BJ)": 79.4, "r²SCAN-D4": 63.5, "LC-ωPBE-D3(BJ)": 88.8, "ωB97M-V in C-PCM": 80.4}, "energy_without_thermal_terms_by_ωB97M-V_kJ_per_mol": 17.8, "centre": "Ge3", "centre's_charge": 1.3, "centre's_neighbours": [{"atoms": "Ge3–Ge8", "group": "GeH₃, which leaves", "length_ang": 2.45, "bond_order": 0.88, "charge": 0.24}, {"atoms": "Ge3–O2", "group": "O(Ge)", "length_ang": 1.824, "bond_order": 0.7, "charge": -0.92, "hydrogen_bonds_accepted": 1, "angle_from_the_leaving_atom": 127}, {"atoms": "Ge3–O4", "group": "O(Ge)", "length_ang": 1.876, "bond_order": 0.59, "charge": -0.95, "hydrogen_bonds_accepted": 0, "angle_from_the_leaving_atom": 101}, {"atoms": "Ge3–O6", "group": "O(Ge)", "length_ang": 1.845, "bond_order": 0.65, "charge": -0.88, "hydrogen_bonds_accepted": 1, "angle_from_the_leaving_atom": 121}, {"atoms": "Ge3–O10", "group": "O(O)", "length_ang": 2.075, "bond_order": 0.4, "charge": -0.53, "hydrogen_bonds_accepted": 1, "angle_from_the_leaving_atom": 82}]}, {"point": "saddle 2", "what": "Between the two ends of its descents, Ge8–O10 forms, Ge3–Ge8 breaks, O9–O10 breaks and H30 moves from O12 to O9.", "unstable_mode_per_cm": "442i", "that_mode_mostly_changes": ["O9–O10", "Ge8–O10"], "free_energy_at_25_C_kJ_per_mol": {"ωB97M-V": 121.9, "PBE0-D3(BJ)": 108.9, "r²SCAN-D4": 73.2, "LC-ωPBE-D3(BJ)": 142.4, "ωB97M-V in C-PCM": 120.9}, "energy_without_thermal_terms_by_ωB97M-V_kJ_per_mol": 52.3, "centre": "Ge3", "centre's_charge": 1.36, "centre's_neighbours": [{"atoms": "Ge3–Ge8", "group": "GeH₃(O), which leaves", "length_ang": 2.544, "bond_order": 0.7, "charge": 0.3}, {"atoms": "Ge3–O2", "group": "O(Ge)", "length_ang": 1.816, "bond_order": 0.7, "charge": -0.91, "hydrogen_bonds_accepted": 1, "angle_from_the_leaving_atom": 123}, {"atoms": "Ge3–O4", "group": "O(Ge)", "length_ang": 1.846, "bond_order": 0.62, "charge": -0.95, "hydrogen_bonds_accepted": 0, "angle_from_the_leaving_atom": 100}, {"atoms": "Ge3–O6", "group": "O(Ge)", "length_ang": 1.83, "bond_order": 0.67, "charge": -0.89, "hydrogen_bonds_accepted": 2, "angle_from_the_leaving_atom": 125}, {"atoms": "Ge3–O10", "group": "O(Ge)(O)", "length_ang": 1.982, "bond_order": 0.5, "charge": -0.52, "hydrogen_bonds_accepted": 0, "angle_from_the_leaving_atom": 65}], "other_changing_bonds": [{"atoms": "Ge8–O10", "length_ang": 2.477, "bond_order": 0.2}, {"atoms": "O9–O10", "length_ang": 1.631, "bond_order": 0.76}, {"atoms": "O9–H30", "length_ang": 1.046, "bond_order": 0.62}, {"atoms": "O12–H30", "length_ang": 1.485, "bond_order": 0.22}]}, {"point": "the products' complex", "molecules": "Ge₅H₁₂O₄ + 4 H₂O", "free_energy_at_25_C_kJ_per_mol": {"ωB97M-V": -353.6, "PBE0-D3(BJ)": -342.2, "r²SCAN-D4": -352.2, "LC-ωPBE-D3(BJ)": -353.2, "ωB97M-V in C-PCM": -345.3}, "energy_without_thermal_terms_by_ωB97M-V_kJ_per_mol": -416.1, "centre": "Ge3", "centre's_charge": 1.73, "centre's_neighbours": [{"atoms": "Ge3–Ge8", "group": "GeH₃(O), which leaves", "length_ang": 3.223, "bond_order": 0, "charge": 0.81}, {"atoms": "Ge3–O2", "group": "O(Ge)", "length_ang": 1.763, "bond_order": 0.78, "charge": -0.91, "hydrogen_bonds_accepted": 1}, {"atoms": "Ge3–O4", "group": "O(Ge)", "length_ang": 1.76, "bond_order": 0.79, "charge": -0.93, "hydrogen_bonds_accepted": 0}, {"atoms": "Ge3–O6", "group": "O(Ge)", "length_ang": 1.765, "bond_order": 0.77, "charge": -0.91, "hydrogen_bonds_accepted": 1}, {"atoms": "Ge3–O10", "group": "O(Ge)", "length_ang": 1.771, "bond_order": 0.76, "charge": -0.92, "hydrogen_bonds_accepted": 1}], "imaginary_modes_counted_as_real_per_cm": ["3i"]}], "barrier": {"at_25_C_kJ_per_mol": {"ωB97M-V": 121.9, "PBE0-D3(BJ)": 108.9, "r²SCAN-D4": 73.2, "LC-ωPBE-D3(BJ)": 142.4, "ωB97M-V in C-PCM": 120.9}, "range_over_the_methods_kJ_per_mol": 69.2, "that_range_as_percent_of_ωB97M-V's_barrier": 57, "by_ωB97M-V_it_runs": "from the separate reactants to saddle 2", "its_parts_by_ωB97M-V_kJ_per_mol": {"energy_in_a_vacuum": -15.6, "the_continuum": 67.9, "zero_point_energy": 5.5, "thermal_enthalpy": -5.4, "minus_T_times_entropy": 69.4}, "the_same_rise_by_the_structures'_B3LYP-D4_kJ_per_mol": 104.7}, "rates": [{"celsius": 25, "barrier_by_ωB97M-V_kJ_per_mol": 121.9, "log10_of_the_rate_per_second_with_1_mol_per_L_of_etchant": {"ωB97M-V": -8.6, "PBE0-D3(BJ)": -6.3, "r²SCAN-D4": 0.0, "LC-ωPBE-D3(BJ)": -12.2, "ωB97M-V in C-PCM": -8.4}, "log10_of_the_dilute_rate_constant_from_the_separate_reactants_by_ωB97M-V_L_per_mol_s": -8.6}, {"celsius": 80, "barrier_by_ωB97M-V_kJ_per_mol": 134.4, "log10_of_the_rate_per_second_with_1_mol_per_L_of_etchant": {"ωB97M-V": -7.0, "PBE0-D3(BJ)": -5.1, "r²SCAN-D4": 0.2, "LC-ωPBE-D3(BJ)": -10.0, "ωB97M-V in C-PCM": -6.9}}], "net_reaction": {"about": "That bond's reaction with the neutral reagent, between separate molecules in the continuum with no explicit water, each at 1 mol/L but for water, which is pure. The path's own products may differ from these, as by taking up water. Against eight measured equilibria, ωB97M-V's net reactions are 28 kJ/mol (109%) too favourable for the four in which HF replaces a borate's OH, and 6 (47%) off on average for the rest.", "smiles": "OO + [GeH3][O][Ge]([GeH3])([O][GeH3])[O][GeH3] >> O + [GeH3][O][Ge]([O][GeH3])([O][GeH3])[O][GeH3]", "free_energy_at_25_C_kJ_per_mol": {"ωB97M-V": -367.7, "PBE0-D3(BJ)": -352.3, "r²SCAN-D4": -362.6, "LC-ωPBE-D3(BJ)": -368.2, "ωB97M-V in C-PCM": -366.8}, "energy_without_thermal_terms_by_ωB97M-V_kJ_per_mol": -380.4}, "other_saddles_or_held_points": {"about": "These are the structures' own B3LYP-D4 energies, with no thermal terms, above the reactants' complex. None is on the paths above.", "list": [{"between": ["the reactants' complex", "an adduct"], "is_a_saddle": true, "energy_kJ_per_mol": 83.3, "changing_bonds_ang": ["O–H 1.48", "Ge–O 2.15", "O–H 1.50", "O–H 1.04", "O–H 1.27", "O–H 1.04", "O–H 1.15"]}, {"between": ["the products' complex", "an intermediate with the bond broken and nothing in its place"], "is_a_saddle": true, "energy_kJ_per_mol": 96.9, "changing_bonds_ang": ["Ge–O 2.38", "O–H 1.02", "O–O 1.68", "O–H 1.56"]}, {"between": ["the products' complex", "an adduct"], "is_a_saddle": true, "energy_kJ_per_mol": 112.5, "changing_bonds_ang": ["O–H 1.03", "Ge–Ge 2.60", "Ge–O 2.29", "O–O 1.73", "O–H 1.51"]}, {"between": ["the reactants' complex", "an intermediate with the bond broken and nothing in its place"], "is_a_saddle": true, "energy_kJ_per_mol": 117.0, "changing_bonds_ang": ["Ge–Ge 2.71", "O–H 1.03", "Ge–O 2.02", "O–H 1.54"]}]}, "starts_in_the_search": 7659, "series": ["Ge–GeH₃, with GeH₃ or OGeH₃ on the centre, in which what changes is the number of OGeH₃ groups on the centre", "Ge(OGeH₃)₃–GeH₃ with each etchant"], "structures_ang": {"the separate cluster": ["Ge -2.378 0.585 1.246", "O -1.010 -0.612 1.182", "Ge 0.105 -0.882 -0.197", "Ge 0.377 -3.234 -0.734", "O -0.560 0.072 -1.564", "Ge 0.073 1.659 -2.187", "O 1.650 -0.089 0.253", "Ge 1.926 1.007 1.677", "H -1.834 1.977 0.885", "H -3.463 0.126 0.258", "H -2.857 0.512 2.704", "H -0.980 -3.777 -1.207", "H 1.428 -3.355 -1.848", "H 0.842 -3.966 0.534", "H 0.149 2.653 -1.018", "H 1.456 1.411 -2.813", "H -0.968 2.078 -3.236", "H 0.876 2.129 1.649", "H 1.820 0.163 2.959", "H 3.349 1.541 1.456"], "the reactants' complex": ["Ge 1.117 3.214 -0.845", "O 0.659 1.590 -0.154", "Ge -0.388 0.299 -0.836", "O 0.729 -1.095 -1.028", "Ge 2.528 -0.917 -1.341", "O -1.427 -0.170 0.561", "Ge -2.442 1.043 1.493", "Ge -1.636 0.832 -2.857", "O 0.236 -3.499 -0.017", "O 1.203 -3.463 1.055", "O 0.252 -1.394 2.439", "O -2.438 -2.778 0.549", "O 1.830 0.879 2.218", "H 0.645 4.248 0.188", "H 0.398 3.357 -2.194", "H 2.645 3.186 -0.990", "H 2.926 -2.289 -1.899", "H 2.697 0.216 -2.364", "H 3.206 -0.602 -0.002", "H -3.661 0.235 1.953", "H -2.798 2.171 0.514", "H -1.575 1.533 2.661", "H -0.627 1.047 -3.993", "H -2.461 2.098 -2.595", "H -2.543 -0.373 -3.143", "H 0.386 -2.622 -0.476", "H -0.424 -1.065 1.806", "H 0.870 -2.709 1.629", "H 1.537 1.528 2.874", "H 0.898 -0.648 2.458", "H -1.563 -3.204 0.439", "H 1.423 1.177 1.367", "H -2.204 -1.825 0.531"], "saddle 1": ["Ge 2.560 -0.672 1.234", "O 1.289 -0.242 0.013", "Ge -0.238 0.702 0.345", "O 0.118 1.950 -1.016", "Ge 1.774 2.456 -1.488", "O -1.685 0.039 -0.552", "Ge -2.639 1.022 -1.757", "Ge -0.488 2.337 2.139", "O -1.801 -0.676 2.414", "O -0.541 -0.860 1.727", "O 1.235 -1.621 -2.288", "O -1.158 -2.390 -1.408", "O -0.614 -3.169 0.808", "H 2.423 0.297 2.420", "H 2.344 -2.135 1.655", "H 3.892 -0.488 0.490", "H 2.659 2.596 -0.232", "H 2.382 1.429 -2.464", "H 1.604 3.822 -2.184", "H -1.898 1.042 -3.103", "H -3.958 0.236 -1.866", "H -2.863 2.427 -1.181", "H -0.359 1.714 3.541", "H -1.863 3.023 2.016", "H 0.605 3.409 1.961", "H -1.516 -0.446 3.315", "H -1.443 -1.463 -1.131", "H 1.344 -1.088 -1.454", "H 1.943 -2.281 -2.263", "H -0.271 -2.231 -1.845", "H -0.899 -2.876 -0.313", "H -0.584 -2.206 1.262", "H -1.351 -3.659 1.207"], "intermediate 1": ["Ge 1.951 -1.858 2.213", "O 1.709 -0.312 1.296", "Ge 0.089 0.319 0.745", "O -0.895 -0.682 1.990", "Ge -1.399 -0.284 3.666", "O -0.553 -0.749 -0.615", "Ge -1.966 -1.896 -0.433", "Ge -0.815 2.567 1.102", "O 2.466 0.584 -1.024", "O 1.257 1.317 -0.650", "O 0.281 2.450 -2.858", "O 1.087 -1.089 -2.442", "O 0.214 0.285 -4.432", "H 3.465 -2.105 2.086", "H 1.545 -1.643 3.679", "H 1.140 -2.981 1.547", "H -0.530 0.872 4.201", "H -2.887 0.122 3.636", "H -1.199 -1.562 4.501", "H -2.209 -2.323 -1.894", "H -3.162 -1.120 0.130", "H -1.556 -3.095 0.431", "H 0.225 3.444 1.822", "H -2.090 2.483 1.963", "H -1.162 3.203 -0.256", "H 2.607 0.088 -0.174", "H 0.639 2.024 -2.026", "H 0.139 1.145 -3.930", "H -0.562 2.846 -2.588", "H 1.799 -0.495 -2.035", "H 0.740 -0.601 -3.275", "H -0.693 0.042 -4.673", "H 0.326 -0.999 -1.703"], "saddle 2": ["Ge -1.945 0.422 2.124", "O -1.555 0.564 0.349", "Ge -0.354 -0.503 -0.499", "O -0.411 -1.931 0.670", "Ge -1.565 -3.301 0.868", "O 1.315 -0.001 0.061", "Ge 2.399 -1.069 1.078", "Ge -0.865 -1.712 -2.678", "O 0.159 2.187 -2.336", "O -0.278 0.629 -2.124", "O 2.567 1.631 -1.661", "O -0.919 3.099 -0.241", "O 1.236 2.479 1.374", "H -0.637 0.269 2.915", "H -2.648 1.754 2.433", "H -2.886 -0.776 2.324", "H -1.729 -3.484 2.387", "H -0.931 -4.548 0.223", "H -2.904 -2.944 0.196", "H 2.529 -2.439 0.400", "H 3.729 -0.295 1.051", "H 1.828 -1.152 2.500", "H -1.178 -3.142 -2.172", "H 0.357 -1.801 -3.607", "H -2.098 -1.204 -3.442", "H 1.157 2.097 -2.119", "H 2.212 0.984 -0.992", "H 1.247 1.593 0.942", "H 3.017 2.316 -1.143", "H -0.282 2.641 -1.503", "H -1.325 2.217 -0.021", "H 0.902 2.309 2.268", "H -0.146 3.111 0.374"], "the products' complex": ["Ge -0.647 2.705 2.385", "O -0.956 1.415 1.118", "Ge 0.149 0.920 -0.163", "O 1.211 2.242 -0.632", "Ge 2.911 2.630 -0.089", "O -0.829 0.456 -1.557", "Ge -0.345 0.605 -3.320", "Ge 2.202 -1.537 -0.535", "O -2.817 -0.577 1.630", "O 1.060 -0.476 0.433", "O -2.620 -1.597 -0.972", "O -0.982 -3.682 -0.060", "O -0.484 -2.074 2.115", "H -0.943 4.058 1.722", "H -1.643 2.350 3.494", "H 0.820 2.573 2.817", "H 3.804 2.381 -1.312", "H 2.860 4.112 0.310", "H 3.256 1.712 1.091", "H -0.743 2.019 -3.766", "H 1.169 0.366 -3.400", "H -1.166 -0.493 -4.004", "H 2.644 -2.589 0.486", "H 3.349 -0.635 -1.012", "H 1.398 -2.127 -1.702", "H -2.241 0.211 1.504", "H -1.485 -4.466 0.203", "H -2.056 -2.369 -0.738", "H -2.878 -0.955 0.721", "H -1.986 -0.895 -1.240", "H -0.784 -3.205 0.785", "H 0.117 -1.485 1.605", "H -1.345 -1.596 2.086"]}, "run_times": ["search by a learned potential (OrbMol-v2) plus a model of solvation (33 atoms): 1,155 s on 32 vCPUs (AMD EPYC).", "convergence of saddles, with the descents to their ends, by B3LYP-D4 in C-PCM water, in PySCF, 6 runs (33 atoms): 1,581 to 3,797 s each on 16 vCPUs (AMD EPYC, Intel Xeon).", "relaxation of the lowest candidates by B3LYP-D4 in C-PCM water, in PySCF, 5 runs (21 to 33 atoms): 136 to 1,370 s each on 16 vCPUs (AMD EPYC, Intel Xeon).", "vibrations by B3LYP-D4 in C-PCM water, in PySCF, 10 runs (33 atoms): 976 to 1,550 s each on 32 vCPUs (AMD EPYC, Intel Xeon).", "def2-TZVPD single points in PySCF, in four functionals in SMD water, and in ωB97M-V also in C-PCM and a vacuum, 7 runs (33 atoms): 1,194 to 2,141 s each on 8 vCPUs (AMD EPYC, Intel Xeon).", "search by a learned potential (OrbMol-v2) plus a model of solvation, 3 runs (13 to 21 atoms): 121 to 257 s each on 16 vCPUs (AMD EPYC, Intel Xeon).", "relaxation of the lowest candidates by B3LYP-D4 in C-PCM water, in PySCF (20 atoms): 415 s on 8 vCPUs (AMD EPYC).", "vibrations by B3LYP-D4 in C-PCM water, in PySCF, 2 runs (20 to 21 atoms): 810 to 975 s each on 16 vCPUs (AMD EPYC, Intel Xeon).", "relaxation of the lowest candidates by B3LYP-D4 in C-PCM water, in PySCF, 3 runs (3 to 13 atoms): 17 to 130 s each on 4 vCPUs (AMD EPYC).", "vibrations by B3LYP-D4 in C-PCM water, in PySCF, 3 runs (3 to 13 atoms): 7 to 184 s each on 4 vCPUs (AMD EPYC, Intel Xeon).", "search by a learned potential (OrbMol-v2) plus a model of solvation, 2 runs (3 to 4 atoms): 10 to 60 s each on 4 vCPUs (AMD EPYC).", "def2-TZVPD single points in PySCF, in four functionals in SMD water, and in ωB97M-V also in C-PCM and a vacuum, 5 runs (3 to 21 atoms): 18 to 990 s each on 4 vCPUs (AMD EPYC, Intel Xeon)."]}